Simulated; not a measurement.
{"formula": "SrYZn4", "space_group": "P6/mmm", "property": "optical response and colour of a metal", "method": {"name": "r²SCAN", "program": "dft", "known_error": "In our tests on 21 metals, its reflectance near 633 nm missed the measured one by 4 percentage points in the median, but by 19 to 28 in copper, TiN and AuAl₂, and in an earlier test by 38 in VN."}, "notes": ["The spectrum is that of independent particles, without local fields or spin–orbit coupling. The free electrons' damping isn't calculated, but taken as 0.1 eV. The transitions between bands are smeared by 0.1 eV, and their lifetimes, which would smooth peaks and dips, are left out.", "A reflectance is a flat surface's at normal incidence, and the colour is that of its mirror reflection in daylight. They and ε are means over polarisations. The film is free-standing and has that mean ε, and the sunlight is AM1.5G. The sphere is far smaller than the wavelength, and a value for a range is a mean over photon energy. The dip is the lowest clear local minimum from 390 to 750 nm, and its place is only rough.", "The lowest plasmon is taken as the first energy at which ε₁ rises through zero with an ε₂ under 2, or under 5 if that zero is sharp. The strongest peak of energy loss can lie far higher. Over 8 eV ε₁ often grazes zero, so the plasmon can be many eV wide, and another zero could have counted. Its energy hasn't been tested against measurement."], "structure": {"cell": {"a": 4.535, "c": 7.534}, "sites": [["Sr", "1a", 0, 0, 0], ["Y", "1b", 0, 0, 0.5], ["Zn", "4h", "1/3", "2/3", 0.3033]], "relaxed_in": "r²SCAN", "starting_structure": "a guess, made by putting other elements into another crystal's structure, and relaxing or resizing it with learned potentials"}, "values": {"unscreened_plasma_energy_of_free_electrons_eV": 3.97, "least_unscreened_plasma_energy_over_polarisations_eV": 2.78, "polarisation_of_plasmon_and_onset": "across c", "lowest_plasmon_eV": 11.88, "interband_onset_eV": null, "reflectance_percent": {"450 nm": 46, "550 nm": 43, "633 nm": 57, "650 nm": 58}, "permittivity_at_633_nm": {"ε1": -4.3, "ε2": 13}, "dip_in_reflectance": {"wavelength_nm": 400, "reflectance_percent": 38}, "interband_ε2": {"0.5 eV": 27, "0.75 eV": 31, "1 eV": 27, "1.25 eV": 20, "1.5 eV": 23, "2 eV": 12, "3 eV": 7.9, "5 eV": 5.2}, "plasmonic_quality_−ε1/ε2_at_633_nm": 0.34, "colour_CIELAB": {"L*": 74, "a*": 8, "b*": 2, "C*": 8}, "sunlight_absorbed_by_an_opaque_piece_percent": 43, "daylight_through_a_10_nm_film_percent": 37, "width_of_hyperbolic_range_eV": 0.0, "absorption_of_a_small_sphere_in_water_um2_per_um3": {"400 to 700 nm": 24, "700 to 1350 nm": 5.2}, "mean_interband_ε2_from_800_to_2500_nm": 26}, "ground_state": {"method": "r²SCAN", "program": "dft", "energy_above_hull_meV_per_atom": 0, "magnetic_order": "none"}, "notes_on_the_results": {"notes": ["The free electrons' plasma energy is 3.97 eV (4.4 across c and 2.8 along c). The plasmon is given for light polarised across c, where the crystal conducts best. That polarisation's ε₁ first rises through zero at 2.28 eV, but with an ε₂ of 7.8 that is too damped to count as a plasmon. The lowest zero that is sharp, or has little loss, is the plasmon at 11.88 eV.", "For light polarised across c, the ε₂ of the transitions between bands is already over 1 at 0.3 eV, the lowest energy that is looked at, so no onset is given. A clear window, in which it stays under 1 just above the plasmon, is looked for only where the plasmon lies under 5 eV.", "Between 0.5 and 5 eV, a small sphere of it in water absorbs with its most prominent peak at 2.93 eV, where its cross-section for each volume is 34 μm² per μm³ and ε is −0.22 + 7.0i for the polarisation that absorbs most. By 5 eV that cross-section has risen further, to 97. The sphere's plasmon needs ε₁ near −3.5 and a small ε₂.", "From 0.57 eV to 1.68 eV, ε₁ is negative for one polarisation and positive for another, and that is the widest of several such stretches. But to count as hyperbolic it has to be larger in size than ε₂ in both, and no such range is 0.05 eV wide. Within that stretch it comes nearest at 1.42 eV, where ε is −15 + 17i across c and 29 + 31i along c."]}, "run_times": {"this_property": ["r²SCAN single point with independent-particle optics (6 atoms, 600 k-points, 49 empty bands, k·p interpolation between the k-points): 7.1 min on 4 vCPUs (AMD EPYC)."]}}